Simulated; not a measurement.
{"material": "amorphous SiO₂/largely crystalline HfO₂ with an oxide layer of 50% B and 50% In", "family": "dipole layers between amorphous silica and largely crystalline hafnia", "design": {"dopant": "B", "codopant": "In", "share": 50}, "added_cations_1e14_per_cm2": {"B": 3.63, "In": 3.63}, "method": "Learned potentials made this structure. NEP89 quenched the two films, and PET-MAD relaxed them, and then, with every mass set to 25 u, melted the middle of the stack at 5000 K, held it at 3200 K for 4.5 ps, cooled it to 1400 K in 9 ps and then to 100 K, and relaxed it. r²SCAN at 500 eV (PAW, Γ point, dipole correction) then relaxed it for up to 12 steps, towards 0.12 eV/Å. Atoms tagged 0 stayed where the potentials put them, and those tagged 2 moved as one body. The undoped stacks' and crystalline oxides' values were calculated beforehand in the DFT code, with the same PAW files. A threshold shift is the vacuum step of a blank, which is the same stack with a layer of HfO₂, less this stack's.", "check_against_measurements": "This method missed its check: for six elements, differences between mean shifts were 0.32 V off, where 0.25 was allowed and predicting no change gives 0.44. That supports a large change's direction, and not its size. The other quantities are unchecked. No measured shift was compared for B. No measured shift was compared for In.", "limits": "There is no silicon channel, gate metal or fixed charge, and the layer was put at the interface by hand. The potentials have no explicit long-range electrostatics. PET-MAD's energies favour large dipoles more than r²SCAN's do, so it probably exaggerates differences between layers. The slab's free faces can set its gap. The melt's height is fixed by an assumed volume for each oxide, which the added thickness mostly repeats.", "note": "This is one small glass. Its step scatters from glass to glass by 0.6 to 1.2 V, depending on the layer, so only the mean of many is a prediction. A state's shares are as the DFT code divides it among the atoms, and another division would give other shares.", "zero_of_the_shifts": "The blank only adds HfO₂ to HfO₂, which should shift nothing, yet its vacuum step lies 0.26 ± 0.05 V from that of the stack with no layer, for an unknown cause. So the zero of these shifts is unsure by about that much, and those from the blank were mostly more negative than the measured ones. This layer's mean shift is negative from the blank and positive from the stack with no layer, so the calculation doesn't show which way it moves a threshold.", "threshold_shift_of_all_cells_V": {"mean": -0.071, "standard_error": 0.074, "cells": 126, "mean_from_the_stack_with_no_layer": 0.189}, "r2SCAN": {"vacuum_step_hafnia_less_silica_eV": -1.801, "slab_gap_eV": 3.917, "highest_filled_state_shares": {"O": 0.95, "Si": 0.02, "Hf": 0.01, "B": 0.0, "In": 0.02}, "lowest_empty_state_shares": {"O": 0.54, "Si": 0.01, "Hf": 0.16, "B": 0.01, "In": 0.28}, "threshold_shift_V": 0.373, "largest_force_left_eV_per_angstrom": 0.085, "dopants": {"B": {"effective_coordination_number": 2.95, "oxygen_bond_angstrom": 1.371, "share_of_its_oxygens_on_Si": 0.18, "share_of_its_oxygens_on_Hf": 0.73}, "In": {"effective_coordination_number": 4.95, "oxygen_bond_angstrom": 2.139, "share_of_its_oxygens_on_Si": 0.35, "share_of_its_oxygens_on_Hf": 0.53}}, "Si_O_Si_bridges": 43, "oxygens_on_one_Si": 10, "O_O_bonds": 0}, "structure_from_the_learned_potentials": {"cell_angstrom": [10.5, 10.5, 29.0], "elements": "O Si Si Si O O O Si O O O Si Si O Si O Si Si Si O Si O O Si O O O Si Si O O O O O Si O O Si O O Si O O O O Si O O Si O O O O Si O Si O O O Si Si O O Si O O O O O O O O O O O O O O O Hf O O O Hf O O O Hf O O Hf O Hf O O O O Hf O O O Hf O O Hf O O Hf Hf Hf O O O Hf O Hf O O O O O Hf Hf Hf Hf O O O Hf Hf O O Hf O O O Hf Hf Hf O Hf O O O O B In O O O In O B O B B O O O O O O In In", "tags": "00111100000110111001000110100110001110100111110011010100111110001101111012212111111212121221211121122221122121122121221212122111122212221121222111111111111111111111", "positions_angstrom": [[3.377, 3.662, 5.997], [4.443, 4.417, 6.981], [7.222, 6.594, 9.142], [5.597, 2.301, 11.407], [7.834, 6.532, 14.626], [1.234, 6.305, 12.022], [4.053, 10.207, 8.446], [3.452, 9.07, 7.443], [10.32, 10.194, 5.81], [0.429, 7.787, 7.094], [9.6, 4.135, 7.308], [2.588, 8.79, 13.205], [5.2, 10.246, 9.638], [0.727, 4.237, 5.353], [7.332, 4.53, 11.631], [5.254, 1.239, 10.236], [0.508, 7.704, 11.463], [1.226, 7.245, 8.442], [0.24, 4.218, 8.427], [2.974, 4.933, 13.401], [5.361, 7.169, 6.925], [0.87, 9.965, 8.265], [9.397, 2.346, 5.32], [7.91, 9.391, 9.814], [0.744, 1.266, 10.112], [4.699, 8.564, 6.538], [8.888, 4.554, 12.161], [9.644, 3.925, 5.721], [10.428, 0.563, 8.94], [1.313, 8.92, 12.22], [9.154, 10.334, 9.543], [4.219, 6.012, 6.858], [7.773, 5.666, 7.953], [6.551, 6.678, 5.933], [0.81, 2.755, 10.702], [7.09, 2.964, 11.26], [10.26, 3.676, 9.846], [0.819, 9.331, 6.765], [5.278, 1.765, 12.878], [2.749, 7.837, 8.28], [1.814, 3.294, 6.2], [8.21, 7.832, 9.461], [0.039, 1.496, 17.991], [2.254, 8.251, 14.734], [6.474, 4.949, 12.952], [2.841, 6.036, 12.215], [6.019, 4.172, 6.588], [0.948, 5.666, 8.538], [6.243, 8.96, 12.097], [6.644, 9.938, 8.953], [9.992, 1.498, 7.687], [7.579, 9.522, 11.384], [1.41, 1.772, 5.789], [3.618, 4.155, 10.073], [2.364, 9.515, 6.314], [7.235, 5.285, 6.443], [3.46, 7.489, 12.666], [2.272, 3.336, 10.421], [0.666, 7.808, 9.867], [9.726, 3.485, 13.126], [6.44, 6.366, 13.755], [4.112, 3.984, 8.505], [5.928, 7.349, 8.453], [10.37, 1.303, 6.106], [7.069, 5.589, 10.413], [0.341, 2.731, 12.225], [1.483, 3.366, 7.798], [6.357, 7.41, 12.511], [5.067, 9.238, 10.948], [10.405, 4.442, 14.204], [3.398, 5.651, 10.728], [8.346, 4.826, 5.327], [4.713, 9.234, 15.945], [3.351, 5.398, 21.863], [10.35, 0.147, 21.86], [3.463, 9.34, 19.129], [6.85, 7.925, 21.673], [3.328, 5.209, 18.623], [2.242, 7.376, 17.381], [3.435, 7.378, 19.232], [5.35, 6.732, 20.017], [1.56, 1.51, 20.092], [5.593, 3.878, 19.267], [10.351, 3.924, 23.248], [10.184, 6.452, 18.109], [8.599, 2.63, 23.62], [10.393, 1.448, 15.077], [1.601, 1.26, 22.142], [8.575, 9.122, 19.511], [5.1, 7.882, 23.628], [3.351, 3.922, 23.245], [8.635, 1.381, 20.022], [5.102, 1.259, 22.142], [8.394, 3.836, 19.281], [1.581, 6.87, 19.998], [5.022, 1.458, 20.034], [3.349, 2.671, 21.659], [3.676, 7.193, 15.775], [5.218, 6.472, 14.792], [1.604, 5.07, 23.679], [3.351, 0.144, 21.857], [8.601, 6.516, 22.16], [1.6, 2.63, 23.613], [8.153, 1.028, 15.66], [1.43, 5.409, 17.75], [8.601, 10.327, 23.676], [10.352, 5.4, 21.867], [6.876, 8.188, 19.441], [10.35, 9.179, 23.255], [4.934, 0.451, 14.289], [1.877, 0.111, 16.602], [5.101, 2.629, 23.614], [10.343, 2.675, 21.661], [7.05, 5.259, 19.423], [5.101, 5.069, 23.678], [10.273, 7.813, 19.57], [10.342, 7.926, 21.674], [8.598, 7.884, 23.635], [10.458, 7.03, 15.477], [6.849, 2.673, 21.66], [2.896, 2.175, 17.946], [8.6, 1.263, 22.145], [6.759, 2.193, 19.524], [5.103, 6.511, 22.156], [6.852, 3.922, 23.248], [2.634, 5.382, 15.748], [6.197, 9.35, 17.953], [9.282, 9.075, 16.739], [1.328, 2.158, 16.235], [3.351, 9.178, 23.252], [6.853, 5.398, 21.865], [1.602, 10.325, 23.673], [10.324, 2.798, 19.491], [5.1, 10.325, 23.674], [1.598, 7.883, 23.626], [8.603, 5.071, 23.68], [2.17, 0.228, 18.619], [3.351, 3.322, 19.476], [6.851, 9.177, 23.254], [1.357, 4.08, 19.538], [1.601, 6.512, 22.156], [6.852, 0.145, 21.86], [3.348, 7.923, 21.671], [8.42, 6.658, 20.14], [0.644, 9.4, 18.796], [9.076, 1.631, 14.827], [9.797, 6.314, 13.656], [7.255, 1.433, 17.72], [0.551, 3.808, 17.051], [8.667, 2.431, 13.797], [8.676, 7.065, 16.522], [7.206, 6.651, 17.987], [2.677, 4.453, 14.68], [6.15, 9.715, 13.51], [6.989, 1.343, 16.348], [5.235, 8.822, 17.128], [9.545, 7.564, 12.076], [5.774, 1.447, 15.841], [3.305, 10.187, 13.434], [4.72, 3.595, 11.063], [4.747, 7.551, 17.522], [2.517, 3.136, 14.958], [0.829, 8.788, 16.274], [9.003, 0.117, 18.059]]}, "structure_after_r2SCAN": {"cell_angstrom": [10.5, 10.5, 29.0], "elements": "O Si Si Si O O O Si O O O Si Si O Si O Si Si Si O Si O O Si O O O Si Si O O O O O Si O O Si O O Si O O O O Si O O Si O O O O Si O Si O O O Si Si O O Si O O O O O O O O O O O O O O O Hf O O O Hf O O O Hf O O Hf O Hf O O O O Hf O O O Hf O O Hf O O Hf Hf Hf O O O Hf O Hf O O O O O Hf Hf Hf Hf O O O Hf Hf O O Hf O O O Hf Hf Hf O Hf O O O O B In O O O In O B O B B O O O O O O In In", "tags": "00111100000110111001000110100110001110100111110011010100111110001101111012212111111212121221211121122221122121122121221212122111122212221121222111111111111111111111", "positions_angstrom": [[3.377, 3.662, 5.997], [4.443, 4.417, 6.981], [7.246, 6.647, 9.105], [5.635, 2.434, 11.244], [7.771, 6.69, 14.524], [1.164, 6.429, 12.002], [4.053, 10.207, 8.446], [3.452, 9.07, 7.443], [10.32, 10.194, 5.81], [0.429, 7.787, 7.094], [9.6, 4.135, 7.308], [2.49, 9.007, 12.975], [5.218, 10.359, 9.574], [0.727, 4.237, 5.353], [7.34, 4.646, 11.593], [5.303, 1.399, 10.048], [0.394, 7.791, 11.399], [1.226, 7.245, 8.442], [0.24, 4.218, 8.427], [2.999, 5.141, 13.289], [5.361, 7.169, 6.925], [0.87, 9.965, 8.265], [9.397, 2.346, 5.32], [7.905, 9.432, 9.786], [0.761, 1.274, 10.105], [4.699, 8.564, 6.538], [8.907, 4.678, 12.102], [9.644, 3.925, 5.721], [10.428, 0.563, 8.94], [1.177, 9.075, 12.046], [9.16, 10.37, 9.579], [4.219, 6.012, 6.858], [7.773, 5.666, 7.953], [6.551, 6.678, 5.933], [0.827, 2.76, 10.693], [7.121, 3.104, 11.137], [10.268, 3.673, 9.845], [0.819, 9.331, 6.765], [5.33, 1.839, 12.684], [2.749, 7.837, 8.28], [1.814, 3.294, 6.2], [8.232, 7.893, 9.391], [-0.138, 1.83, 17.789], [2.162, 8.528, 14.522], [6.478, 5.054, 12.916], [2.785, 6.206, 12.092], [6.019, 4.172, 6.588], [0.948, 5.666, 8.538], [6.185, 9.071, 12.047], [6.655, 9.984, 8.913], [9.992, 1.498, 7.687], [7.55, 9.566, 11.351], [1.41, 1.772, 5.789], [3.589, 4.221, 10.045], [2.364, 9.515, 6.314], [7.235, 5.285, 6.443], [3.37, 7.691, 12.481], [2.292, 3.349, 10.444], [0.59, 7.821, 9.816], [9.684, 3.558, 13.045], [6.371, 6.493, 13.674], [4.112, 3.984, 8.505], [5.928, 7.349, 8.453], [10.37, 1.303, 6.106], [7.09, 5.716, 10.411], [0.328, 2.781, 12.213], [1.483, 3.366, 7.798], [6.24, 7.509, 12.419], [5.035, 9.416, 10.911], [10.325, 4.461, 14.201], [3.301, 5.738, 10.62], [8.346, 4.826, 5.327], [4.526, 9.551, 15.685], [3.153, 5.968, 21.61], [10.152, 0.717, 21.607], [3.357, 9.794, 18.846], [6.651, 8.495, 21.42], [3.144, 5.687, 18.392], [2.096, 7.768, 17.145], [3.247, 7.829, 19.002], [5.174, 7.265, 19.781], [1.392, 2.001, 19.838], [5.401, 4.407, 19.016], [10.152, 4.494, 22.996], [10.004, 6.864, 17.961], [8.401, 3.2, 23.367], [10.173, 1.623, 14.998], [1.402, 1.831, 21.89], [8.401, 9.652, 19.174], [4.901, 8.453, 23.376], [3.153, 4.492, 22.993], [8.442, 1.94, 19.78], [4.904, 1.83, 21.89], [8.181, 4.352, 19.002], [1.391, 7.37, 19.771], [4.812, 2.025, 19.776], [3.151, 3.241, 21.407], [3.572, 7.465, 15.585], [5.136, 6.648, 14.696], [1.406, 5.64, 23.427], [3.152, 0.714, 21.604], [8.402, 7.086, 21.907], [1.401, 3.2, 23.361], [7.9, 1.24, 15.504], [1.226, 5.826, 17.548], [8.402, 10.897, 23.424], [10.153, 5.97, 21.614], [6.704, 8.7, 19.191], [10.151, 9.75, 23.003], [4.797, 0.614, 14.097], [1.76, 0.532, 16.378], [4.902, 3.199, 23.362], [10.145, 3.245, 21.409], [6.85, 5.772, 19.184], [4.903, 5.639, 23.426], [10.09, 8.315, 19.332], [10.143, 8.497, 21.421], [8.399, 8.454, 23.382], [10.417, 7.237, 15.383], [6.651, 3.243, 21.408], [2.662, 2.645, 17.701], [8.402, 1.833, 21.893], [6.588, 2.732, 19.27], [4.904, 7.082, 21.904], [6.654, 4.492, 22.995], [2.485, 5.676, 15.576], [6.04, 9.796, 17.637], [9.217, 9.419, 16.458], [1.101, 2.549, 16.058], [3.152, 9.748, 22.999], [6.654, 5.968, 21.612], [1.403, 10.895, 23.421], [10.148, 3.278, 19.161], [4.901, 10.895, 23.422], [1.399, 8.454, 23.374], [8.404, 5.641, 23.428], [2.031, 0.672, 18.398], [3.175, 3.783, 19.239], [6.652, 9.748, 23.002], [1.201, 4.561, 19.344], [1.402, 7.083, 21.904], [6.653, 0.715, 21.607], [3.15, 8.493, 21.419], [8.208, 7.218, 19.895], [0.553, 9.804, 18.527], [8.875, 1.787, 14.677], [9.761, 6.373, 13.623], [7.016, 1.922, 17.476], [0.264, 4.15, 17.026], [8.522, 2.548, 13.606], [8.574, 7.432, 16.342], [7.036, 7.144, 17.742], [2.616, 4.712, 14.556], [6.053, 9.82, 13.458], [6.718, 1.696, 16.134], [5.069, 9.202, 16.88], [9.454, 7.632, 12.045], [5.523, 1.779, 15.603], [3.202, 10.417, 13.127], [4.741, 3.747, 11.026], [4.597, 7.943, 17.309], [2.426, 3.407, 14.837], [0.756, 9.152, 16.047], [8.779, 0.548, 17.643]]}, "run_times": ["melt and quench of 2 cells with the learned potential PET-MAD, 64 runs (164 atoms): 2,041 to 6,182 s each on 4 vCPUs (AMD EPYC, Intel Xeon).", "r²SCAN relaxation, 128 runs (164 atoms): 115 to 1,090 s each on 16 vCPUs (AMD EPYC, Intel Xeon).", "HSE06 single point, 4 runs (164 atoms): 442 to 849 s each on 16 vCPUs (AMD EPYC, Intel Xeon)."]}